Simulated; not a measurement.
{"material": "amorphous Mg₀.₆Al₀.₄O₁.₀₃N₀.₁₁ on GaN", "family": "amorphous insulators on GaN and silicon carbide", "design": {"channel": "GaN", "host": "Mg", "guest": "Al", "share": 0.4, "nitrogen": 0.1}, "what": "one periodic stack of amorphous Mg₀.₆Al₀.₄O₁.₀₃N₀.₁₁ and GaN(0001), with two interfaces", "formula": "Al26Ga120Mg39H18N128O75", "method": "Quenched from the melt with the learned potential PET-MAD, and partly relaxed in r²SCAN with the channel's inner planes held. The barriers use this stack's line-up, HSE06 edges for the channel, and dielectric-dependent PBE0 edges for the vibrating glass. The channel is two mirrored halves, whose backs are capped with hydrogen and face each other across a gap.", "check_against_measurements": {"summary": "Barriers for holes were compared with 18 photoemission values from three groups, mostly of simple oxides on GaN. A change of insulator within one group's values was 0.63 eV off, against 1.03 eV for predicting no change, but among the metal oxides alone it was hardly better than predicting no change. Barriers for electrons failed the same check (1.6 eV off, no better than no change), and oxynitrides, the interface's own dipole and the other properties are unchecked.", "properties": {"barrier for holes": {"bar": "missed, with an error in a change of 0.63 eV, where 0.5 was allowed and predicting no change gives 1.03", "least_change_taken_as_resolved": "0.65 eV"}}, "failed": {"barrier for electrons": "an error in a change of 1.63 eV, against a bar of 0.50 and 1.60 for predicting no change"}}, "known_limit": "Against 12 measured cases on GaN and SiC, ten of this method's conduction edges were within about 0.8 eV, as often high as low. MgO's was about 3 eV too low, and that of an oxide of Al and Ti 1.5 eV too high. So a change in the barrier for electrons between insulators was no better than predicting none.", "caveats": ["By our own rule, a cell is partly crystallised if its cations' strongest Bragg peak is over half a perfect crystal's. Glassy ones have 0.15 to 0.4 of it, and some lie between.", "The hybrid's gaps of these glasses can miss those of real films by about 2 eV either way. Silica's is 9.9 eV against a measured 8.9 (Afanas'ev and Stesmans, 2000), and MgO's barriers on GaN are 2.3 eV for holes and 0.1 for electrons, against a measured 1.2 and 2.8 (Supardan and colleagues, 2019)."], "why_null": "On GaN, this method put the conduction edge about 3 eV too low for MgO, and 1.5 eV too high for an oxide of Al and Ti, so it gives no barrier for electrons for insulators like those.", "against_photoemission": "This very pair wasn't compared. In the check's MgO on GaN, the insulator's conduction edge over the channel's valence edge is 2.91 eV below one group's measured value, and the barrier for holes is 1.12 eV above one group's measured value. Nitrogen moves the valence edge, and this design may miss by another amount.", "quench_ps": 13.8, "partly_crystallised": false, "strongest_bragg_peak_of_the_cations": 0.444, "barriers_ev": {"electrons": null, "holes": 1.072}, "r2scan_gap_at_one_k_point_ev": 2.277, "largest_force_left_ev_angstrom": 0.073, "structure_from_learned_potential": {"lattice_angstrom": [[9.567, 5.524, 0.0], [-9.567, 5.524, 0.0], [0.0, 0.0, 46.094]], "sites_fractional": [["Ga", 0.9997, 0.5013, 0.6116], ["Ga", 0.1691, 0.8407, 0.6058], ["Ga", 0.0006, 0.004, 0.6077], ["Ga", 0.163, 0.3349, 0.6065], ["Ga", 0.332, 0.6745, 0.6079], ["Ga", 0.3371, 0.173, 0.6084], ["Ga", 0.5015, 0.5119, 0.6092], ["Ga", 0.6693, 0.8363, 0.6083], ["Ga", 0.5008, 0.0031, 0.609], ["Ga", 0.6699, 0.3393, 0.6104], ["Ga", 0.8367, 0.674, 0.6092], ["Ga", 0.8334, 0.1701, 0.6084], ["N", 0.1637, 0.6685, 0.5948], ["N", 0.3379, 0.0071, 0.594], ["N", 0.1682, 0.1698, 0.5944], ["N", 0.3309, 0.505, 0.5948], ["N", 0.503, 0.8375, 0.5947], ["N", 0.504, 0.3436, 0.5961], ["N", 0.6696, 0.6711, 0.5947], ["N", 0.8335, 0.0034, 0.5947], ["N", 0.6664, 0.1699, 0.5952], ["N", 0.8358, 0.5058, 0.5961], ["N", 0.0016, 0.8392, 0.5938], ["N", 0.9975, 0.3365, 0.5943], ["Ga", 0.1656, 0.6656, 0.5523], ["Ga", 0.3346, 0.0013, 0.5519], ["Ga", 0.167, 0.1667, 0.5521], ["Ga", 0.3336, 0.5009, 0.5523], ["Ga", 0.5007, 0.8342, 0.5523], ["Ga", 0.5014, 0.3351, 0.5531], ["Ga", 0.6675, 0.6671, 0.5524], ["Ga", 0.8333, 0.0005, 0.5522], ["Ga", 0.6666, 0.1672, 0.5528], ["Ga", 0.834, 0.5006, 0.5533], ["Ga", 0.9998, 0.8338, 0.5518], ["Ga", 0.9994, 0.3341, 0.5522], ["N", 0.0, 0.5, 0.5385], ["N", 0.1667, 0.8333, 0.5385], ["N", 0.0, 0.0, 0.5385], ["N", 0.1667, 0.3333, 0.5385], ["N", 0.3333, 0.6667, 0.5385], ["N", 0.3333, 0.1667, 0.5385], ["N", 0.5, 0.5, 0.5385], ["N", 0.6667, 0.8333, 0.5385], ["N", 0.5, 0.0, 0.5385], ["N", 0.6667, 0.3333, 0.5385], ["N", 0.8333, 0.6667, 0.5385], ["N", 0.8333, 0.1667, 0.5385], ["Ga", 0.0, 0.5, 0.496], ["Ga", 0.1667, 0.8333, 0.496], ["Ga", 0.0, 0.0, 0.496], ["Ga", 0.1667, 0.3333, 0.496], ["Ga", 0.3333, 0.6667, 0.496], ["Ga", 0.3333, 0.1667, 0.496], ["Ga", 0.5, 0.5, 0.496], ["Ga", 0.6667, 0.8333, 0.496], ["Ga", 0.5, 0.0, 0.496], ["Ga", 0.6667, 0.3333, 0.496], ["Ga", 0.8333, 0.6667, 0.496], ["Ga", 0.8333, 0.1667, 0.496], ["N", 0.1667, 0.6667, 0.4821], ["N", 0.3333, 1.0, 0.4821], ["N", 0.1667, 0.1667, 0.4821], ["N", 0.3333, 0.5, 0.4821], ["N", 0.5, 0.8333, 0.4821], ["N", 0.5, 0.3333, 0.4821], ["N", 0.6667, 0.6667, 0.4821], ["N", 0.8333, 1.0, 0.4821], ["N", 0.6667, 0.1667, 0.4821], ["N", 0.8333, 0.5, 0.4821], ["N", 0.0, 0.8333, 0.4821], ["N", 1.0, 0.3333, 0.4821], ["Ga", 0.1667, 0.6667, 0.4397], ["Ga", 0.3333, 1.0, 0.4397], ["Ga", 0.1667, 0.1667, 0.4397], ["Ga", 0.3333, 0.5, 0.4397], ["Ga", 0.5, 0.8333, 0.4397], ["Ga", 0.5, 0.3333, 0.4397], ["Ga", 0.6667, 0.6667, 0.4397], ["Ga", 0.8333, 1.0, 0.4397], ["Ga", 0.6667, 0.1667, 0.4397], ["Ga", 0.8333, 0.5, 0.4397], ["Ga", 0.0, 0.8333, 0.4397], ["Ga", 1.0, 0.3333, 0.4397], ["N", 0.0, 0.5, 0.4258], ["N", 0.1667, 0.8333, 0.4258], ["N", 0.0, 0.0, 0.4258], ["N", 0.1667, 0.3333, 0.4258], ["N", 0.3333, 0.6667, 0.4258], ["N", 0.3333, 0.1667, 0.4258], ["N", 0.5, 0.5, 0.4258], ["N", 0.6667, 0.8333, 0.4258], ["N", 0.5, 0.0, 0.4258], ["N", 0.6667, 0.3333, 0.4258], ["N", 0.8333, 0.6667, 0.4258], ["N", 0.8333, 0.1667, 0.4258], ["Ga", 0.0, 0.5, 0.3833], ["Ga", 0.1667, 0.8333, 0.3833], ["Ga", 0.0, 0.0, 0.3833], ["Ga", 0.1667, 0.3333, 0.3833], ["Ga", 0.3333, 0.6667, 0.3833], ["Ga", 0.3333, 0.1667, 0.3833], ["Ga", 0.5, 0.5, 0.3833], ["Ga", 0.6667, 0.8333, 0.3833], ["Ga", 0.5, 0.0, 0.3833], ["Ga", 0.6667, 0.3333, 0.3833], ["Ga", 0.8333, 0.6667, 0.3833], ["Ga", 0.8333, 0.1667, 0.3833], ["N", 0.1667, 0.6667, 0.3694], ["N", 0.3333, 1.0, 0.3694], ["N", 0.1667, 0.1667, 0.3694], ["N", 0.3333, 0.5, 0.3694], ["N", 0.5, 0.8333, 0.3694], ["N", 0.5, 0.3333, 0.3694], ["N", 0.6667, 0.6667, 0.3694], ["N", 0.8333, 1.0, 0.3694], ["N", 0.6667, 0.1667, 0.3694], ["N", 0.8333, 0.5, 0.3694], ["N", 0.0, 0.8333, 0.3694], ["N", 1.0, 0.3333, 0.3694], ["H", 0.3333, 1.0, 0.3473], ["H", 0.1667, 0.1667, 0.3473], ["H", 0.3333, 0.5, 0.3473], ["H", 0.5, 0.8333, 0.3473], ["H", 0.6667, 0.6667, 0.3473], ["H", 0.6667, 0.1667, 0.3473], ["H", 0.8333, 0.5, 0.3473], ["H", 0.0, 0.8333, 0.3473], ["H", 1.0, 0.3333, 0.3473], ["Ga", 0.0067, 0.5004, 0.0007], ["Ga", 0.1667, 0.8335, 0.002], ["Ga", 0.0039, 0.0025, 0.9988], ["Ga", 0.1705, 0.3319, 0.9976], ["Ga", 0.3357, 0.6629, 0.0006], ["Ga", 0.339, 0.167, 0.0027], ["Ga", 0.5021, 0.4983, 0.0012], ["Ga", 0.6709, 0.8326, 0.0017], ["Ga", 0.5014, 0.9992, 0.0004], ["Ga", 0.671, 0.3337, 0.9965], ["Ga", 0.8371, 0.6685, 0.0004], ["Ga", 0.8328, 0.1653, 0.9998], ["N", 0.1714, 0.6679, 0.0144], ["N", 0.3353, 0.9989, 0.0148], ["N", 0.1709, 0.1675, 0.0139], ["N", 0.3349, 0.4975, 0.0142], ["N", 0.5025, 0.8312, 0.0138], ["N", 0.5065, 0.3344, 0.0141], ["N", 0.6688, 0.6654, 0.0138], ["N", 0.8354, 0.0007, 0.014], ["N", 0.6688, 0.1681, 0.0138], ["N", 0.837, 0.5004, 0.0126], ["N", 0.0006, 0.8342, 0.0146], ["N", 0.0023, 0.3303, 0.013], ["Ga", 0.1675, 0.6668, 0.0566], ["Ga", 0.3338, 0.9999, 0.057], ["Ga", 0.1667, 0.1671, 0.0562], ["Ga", 0.333, 0.499, 0.0563], ["Ga", 0.5002, 0.833, 0.0564], ["Ga", 0.5019, 0.3336, 0.0564], ["Ga", 0.6671, 0.6664, 0.0566], ["Ga", 0.8342, 0.0007, 0.0564], ["Ga", 0.6673, 0.1674, 0.0559], ["Ga", 0.8333, 0.4993, 0.0556], ["Ga", 0.9998, 0.8338, 0.0566], ["Ga", 0.0006, 0.3325, 0.0558], ["N", 0.0, 0.5, 0.0702], ["N", 0.1667, 0.8333, 0.0702], ["N", 0.0, 0.0, 0.0702], ["N", 0.1667, 0.3333, 0.0702], ["N", 0.3333, 0.6667, 0.0702], ["N", 0.3333, 0.1667, 0.0702], ["N", 0.5, 0.5, 0.0702], ["N", 0.6667, 0.8333, 0.0702], ["N", 0.5, 0.0, 0.0702], ["N", 0.6667, 0.3333, 0.0702], ["N", 0.8333, 0.6667, 0.0702], ["N", 0.8333, 0.1667, 0.0702], ["Ga", 0.0, 0.5, 0.1127], ["Ga", 0.1667, 0.8333, 0.1127], ["Ga", 0.0, 0.0, 0.1127], ["Ga", 0.1667, 0.3333, 0.1127], ["Ga", 0.3333, 0.6667, 0.1127], ["Ga", 0.3333, 0.1667, 0.1127], ["Ga", 0.5, 0.5, 0.1127], ["Ga", 0.6667, 0.8333, 0.1127], ["Ga", 0.5, 0.0, 0.1127], ["Ga", 0.6667, 0.3333, 0.1127], ["Ga", 0.8333, 0.6667, 0.1127], ["Ga", 0.8333, 0.1667, 0.1127], ["N", 0.1667, 0.6667, 0.1266], ["N", 0.3333, 1.0, 0.1266], ["N", 0.1667, 0.1667, 0.1266], ["N", 0.3333, 0.5, 0.1266], ["N", 0.5, 0.8333, 0.1266], ["N", 0.5, 0.3333, 0.1266], ["N", 0.6667, 0.6667, 0.1266], ["N", 0.8333, 1.0, 0.1266], ["N", 0.6667, 0.1667, 0.1266], ["N", 0.8333, 0.5, 0.1266], ["N", 0.0, 0.8333, 0.1266], ["N", 1.0, 0.3333, 0.1266], ["Ga", 0.1667, 0.6667, 0.169], ["Ga", 0.3333, 1.0, 0.169], ["Ga", 0.1667, 0.1667, 0.169], ["Ga", 0.3333, 0.5, 0.169], ["Ga", 0.5, 0.8333, 0.169], ["Ga", 0.5, 0.3333, 0.169], ["Ga", 0.6667, 0.6667, 0.169], ["Ga", 0.8333, 1.0, 0.169], ["Ga", 0.6667, 0.1667, 0.169], ["Ga", 0.8333, 0.5, 0.169], ["Ga", 0.0, 0.8333, 0.169], ["Ga", 1.0, 0.3333, 0.169], ["N", 0.0, 0.5, 0.1829], ["N", 0.1667, 0.8333, 0.1829], ["N", 0.0, 0.0, 0.1829], ["N", 0.1667, 0.3333, 0.1829], ["N", 0.3333, 0.6667, 0.1829], ["N", 0.3333, 0.1667, 0.1829], ["N", 0.5, 0.5, 0.1829], ["N", 0.6667, 0.8333, 0.1829], ["N", 0.5, 0.0, 0.1829], ["N", 0.6667, 0.3333, 0.1829], ["N", 0.8333, 0.6667, 0.1829], ["N", 0.8333, 0.1667, 0.1829], ["Ga", 0.0, 0.5, 0.2254], ["Ga", 0.1667, 0.8333, 0.2254], ["Ga", 0.0, 0.0, 0.2254], ["Ga", 0.1667, 0.3333, 0.2254], ["Ga", 0.3333, 0.6667, 0.2254], ["Ga", 0.3333, 0.1667, 0.2254], ["Ga", 0.5, 0.5, 0.2254], ["Ga", 0.6667, 0.8333, 0.2254], ["Ga", 0.5, 0.0, 0.2254], ["Ga", 0.6667, 0.3333, 0.2254], ["Ga", 0.8333, 0.6667, 0.2254], ["Ga", 0.8333, 0.1667, 0.2254], ["N", 0.1667, 0.6667, 0.2393], ["N", 0.3333, 1.0, 0.2393], ["N", 0.1667, 0.1667, 0.2393], ["N", 0.3333, 0.5, 0.2393], ["N", 0.5, 0.8333, 0.2393], ["N", 0.5, 0.3333, 0.2393], ["N", 0.6667, 0.6667, 0.2393], ["N", 0.8333, 1.0, 0.2393], ["N", 0.6667, 0.1667, 0.2393], ["N", 0.8333, 0.5, 0.2393], ["N", 0.0, 0.8333, 0.2393], ["N", 1.0, 0.3333, 0.2393], ["H", 0.3333, 1.0, 0.2614], ["H", 0.1667, 0.1667, 0.2614], ["H", 0.3333, 0.5, 0.2614], ["H", 0.5, 0.8333, 0.2614], ["H", 0.6667, 0.6667, 0.2614], ["H", 0.6667, 0.1667, 0.2614], ["H", 0.8333, 0.5, 0.2614], ["H", 0.0, 0.8333, 0.2614], ["H", 1.0, 0.3333, 0.2614], ["O", 0.2029, 0.4296, 0.7967], ["O", 0.1792, 0.7278, 0.6954], ["O", 0.0362, 0.8752, 0.6998], ["O", 0.1657, 0.8366, 0.9615], ["Mg", 0.4994, 0.1672, 0.6705], ["O", 0.6241, 0.6236, 0.9066], ["O", 0.9907, 0.3046, 0.692], ["O", 0.0275, 0.5067, 0.9606], ["O", 0.4458, 0.1216, 0.7922], ["O", 0.1176, 0.4925, 0.7387], ["O", 0.6777, 0.1741, 0.6936], ["Mg", 0.0224, 0.5723, 0.7188], ["Mg", 0.3926, 0.503, 0.8156], ["O", 0.693, 0.1417, 0.8035], ["O", 0.8525, 0.9981, 0.6916], ["Mg", 0.7407, 0.7527, 0.818], ["O", 0.9692, 0.2409, 0.8394], ["Al", 0.5314, 0.991, 0.8872], ["Mg", 0.6137, 0.928, 0.8272], ["Mg", 0.8402, 0.6749, 0.8871], ["N", 0.6662, 0.3268, 0.9552], ["O", 0.0186, 0.7369, 0.8656], ["N", 0.4771, 0.2714, 0.8546], ["Mg", 0.3544, 0.408, 0.883], ["Mg", 0.3177, 0.8127, 0.9452], ["Mg", 0.3051, 0.6445, 0.8825], ["O", 0.8384, 0.1684, 0.6492], ["Al", 0.2927, 0.2495, 0.7178], ["Mg", 0.0273, 0.0391, 0.7236], ["Mg", 0.4946, 0.6417, 0.9364], ["O", 0.2281, 0.0949, 0.7382], ["O", 0.2899, 0.5153, 0.6889], ["Al", 0.3474, 0.3318, 0.9462], ["Al", 0.6392, 0.2402, 0.7824], ["O", 0.6668, 0.0528, 0.8619], ["O", 0.4891, 0.9921, 0.6498], ["Mg", 0.3435, 0.9213, 0.7925], ["Mg", 0.9869, 0.2936, 0.7353], ["Mg", 0.0595, 0.4356, 0.8218], ["O", 0.1452, 0.5498, 0.8567], ["Mg", 0.2169, 0.595, 0.7746], ["Al", 0.4822, 0.69, 0.6654], ["O", 0.7576, 0.9265, 0.8], ["O", 0.3773, 0.8476, 0.8735], ["O", 0.3303, 0.9905, 0.6929], ["O", 0.4511, 0.3454, 0.6988], ["O", 0.8793, 0.8874, 0.7461], ["Mg", 0.6663, 0.0056, 0.6715], ["N", 0.2093, 0.0238, 0.8999], ["Mg", 0.7813, 0.2173, 0.8403], ["O", 0.2144, 0.8896, 0.8246], ["Mg", 0.9499, 0.9728, 0.7841], ["O", 0.8635, 0.7127, 0.6486], ["O", 0.0158, 0.1648, 0.7582], ["Mg", 0.654, 0.4833, 0.7121], ["Al", 0.3186, 0.8524, 0.6667], ["Al", 0.5149, 0.1604, 0.9448], ["Mg", 0.341, 0.3553, 0.6646], ["N", 0.9977, 0.4916, 0.6533], ["Mg", 0.9857, 0.5339, 0.8808], ["Al", 0.8256, 0.3272, 0.6698], ["O", 0.861, 0.5427, 0.913], ["O", 0.3174, 0.5265, 0.9121], ["Al", 0.0767, 0.159, 0.8376], ["O", 0.4986, 0.4881, 0.96], ["Mg", 0.8559, 0.3699, 0.9365], ["Mg", 0.5928, 0.4741, 0.7749], ["O", 0.9903, 0.0057, 0.6485], ["O", 0.0184, 0.3898, 0.9127], ["Mg", 0.0175, 0.688, 0.664], ["Al", 0.8502, 0.8433, 0.9448], ["Al", 0.049, 0.8529, 0.8355], ["O", 0.1945, 0.2664, 0.8639], ["Mg", 0.676, 0.5047, 0.9361], ["Mg", 0.9982, 0.1724, 0.9404], ["O", 0.9306, 0.7935, 0.8059], ["O", 0.2761, 0.3645, 0.7421], ["Al", 0.881, 0.747, 0.729], ["Al", 0.3846, 0.1748, 0.8885], ["Mg", 0.4021, 0.1113, 0.7492], ["Al", 0.6572, 0.9862, 0.9475], ["O", 0.681, 0.815, 0.8547], ["O", 0.3854, 0.6604, 0.7488], ["Al", 0.8334, 0.8385, 0.6683], ["Mg", 0.172, 0.0188, 0.6683], ["O", 0.4974, 0.1159, 0.9059], ["Mg", 0.0158, 0.6641, 0.9409], ["Al", 0.1953, 0.2767, 0.7782], ["Mg", 0.9525, 0.659, 0.7807], ["Al", 0.4385, 0.2438, 0.8157], ["N", 0.9999, 0.0008, 0.9582], ["O", 0.618, 0.9315, 0.9115], ["O", 0.6779, 0.321, 0.65], ["O", 0.1797, 0.6938, 0.9142], ["Mg", 0.7707, 0.965, 0.8833], ["Mg", 0.0496, 0.3015, 0.88], ["Al", 0.0407, 0.0069, 0.8907], ["O", 0.4152, 0.7965, 0.8065], ["Mg", 0.4441, 0.8447, 0.7295], ["O", 0.8101, 0.2527, 0.7527], ["Mg", 0.5458, 0.768, 0.7774], ["O", 0.0807, 0.6039, 0.7997], ["Mg", 0.7716, 0.0746, 0.7726], ["O", 0.6237, 0.9248, 0.7492], ["O", 0.0134, 0.9836, 0.8521], ["Al", 0.1245, 0.4449, 0.6692], ["O", 0.1475, 0.3217, 0.6472], ["O", 0.3448, 0.7107, 0.6484], ["O", 0.6827, 0.8378, 0.9586], ["O", 0.7046, 0.5842, 0.8534], ["O", 0.3797, 0.336, 0.7944], ["N", 0.5009, 0.9945, 0.9592], ["O", 0.7631, 0.5928, 0.7503], ["O", 0.8349, 0.6836, 0.959], ["O", 0.4264, 0.5665, 0.8571], ["Mg", 0.1774, 0.0058, 0.9442], ["Al", 0.187, 0.8708, 0.7195], ["Mg", 0.2302, 0.7228, 0.8314], ["O", 0.6419, 0.375, 0.8069], ["O", 0.4776, 0.5405, 0.6485], ["O", 0.3344, 0.6542, 0.9598], ["Mg", 0.2026, 0.8447, 0.8863], ["N", 0.1857, 0.3369, 0.9563], ["O", 0.4062, 0.3147, 0.9119], ["O", 0.8175, 0.3974, 0.8548], ["O", 0.6701, 0.8257, 0.6495], ["O", 0.8158, 0.145, 0.9575], ["Al", 0.9874, 0.1553, 0.67], ["O", 0.5283, 0.8155, 0.6942], ["Al", 0.717, 0.2787, 0.7251], ["O", 0.8255, 0.4398, 0.7043], ["O", 0.0319, 0.7302, 0.7417], ["Al", 0.1743, 0.4923, 0.938], ["O", 0.1209, 0.1302, 0.8036], ["O", 0.3195, 0.903, 0.7486], ["Al", 0.6672, 0.4086, 0.8463], ["O", 0.1504, 0.1775, 0.692], ["O", 0.7501, 0.7142, 0.7005], ["O", 0.9606, 0.1112, 0.8985], ["Mg", 0.7123, 0.8638, 0.7204], ["Al", 0.5986, 0.648, 0.8694], ["O", 0.3396, 0.1813, 0.6484], ["O", 0.5723, 0.6226, 0.7959], ["O", 0.1787, 0.8531, 0.646], ["N", 0.5878, 0.292, 0.7472], ["O", 0.3546, 0.1729, 0.9603], ["Al", 0.2822, 0.5156, 0.7269], ["O", 0.888, 0.8529, 0.9066]]}, "structure_after_r2scan": {"lattice_angstrom": [[9.567, 5.524, 0.0], [-9.567, 5.524, 0.0], [0.0, 0.0, 46.094]], "sites_fractional": [["Ga", 0.9995, 0.4996, 0.6119], ["Ga", 0.1693, 0.8387, 0.6059], ["Ga", 0.0004, 0.0022, 0.6076], ["Ga", 0.1628, 0.3331, 0.6065], ["Ga", 0.3322, 0.6725, 0.6079], ["Ga", 0.3367, 0.1709, 0.6084], ["Ga", 0.5015, 0.5093, 0.6093], ["Ga", 0.6696, 0.8348, 0.6082], ["Ga", 0.5006, 0.0014, 0.6091], ["Ga", 0.67, 0.3372, 0.6107], ["Ga", 0.8366, 0.6723, 0.6092], ["Ga", 0.8331, 0.1683, 0.6084], ["N", 0.1642, 0.6672, 0.5948], ["N", 0.3379, 0.0053, 0.594], ["N", 0.168, 0.1684, 0.5943], ["N", 0.331, 0.5034, 0.5949], ["N", 0.503, 0.8359, 0.5947], ["N", 0.504, 0.3415, 0.5961], ["N", 0.6693, 0.6693, 0.5946], ["N", 0.8336, 0.002, 0.5945], ["N", 0.6663, 0.1682, 0.5952], ["N", 0.8357, 0.5041, 0.5961], ["N", 0.002, 0.8379, 0.5938], ["N", 0.9974, 0.335, 0.5943], ["Ga", 0.1655, 0.6655, 0.5525], ["Ga", 0.3346, 0.0011, 0.5521], ["Ga", 0.1669, 0.1666, 0.5522], ["Ga", 0.3333, 0.5007, 0.5524], ["Ga", 0.5006, 0.8341, 0.5524], ["Ga", 0.5014, 0.3349, 0.5532], ["Ga", 0.6672, 0.6668, 0.5525], ["Ga", 0.8332, 0.0005, 0.5523], ["Ga", 0.6665, 0.167, 0.5529], ["Ga", 0.834, 0.5005, 0.5535], ["Ga", 0.9998, 0.8336, 0.552], ["Ga", 0.9992, 0.3341, 0.5524], ["N", 0.0, 0.5, 0.5385], ["N", 0.1667, 0.8333, 0.5385], ["N", 0.0, 0.0, 0.5385], ["N", 0.1667, 0.3333, 0.5385], ["N", 0.3333, 0.6667, 0.5385], ["N", 0.3333, 0.1667, 0.5385], ["N", 0.5, 0.5, 0.5385], ["N", 0.6667, 0.8333, 0.5385], ["N", 0.5, 0.0, 0.5385], ["N", 0.6667, 0.3333, 0.5385], ["N", 0.8333, 0.6667, 0.5385], ["N", 0.8333, 0.1667, 0.5385], ["Ga", 0.0, 0.5, 0.496], ["Ga", 0.1667, 0.8333, 0.496], ["Ga", 0.0, 0.0, 0.496], ["Ga", 0.1667, 0.3333, 0.496], ["Ga", 0.3333, 0.6667, 0.496], ["Ga", 0.3333, 0.1667, 0.496], ["Ga", 0.5, 0.5, 0.496], ["Ga", 0.6667, 0.8333, 0.496], ["Ga", 0.5, 0.0, 0.496], ["Ga", 0.6667, 0.3333, 0.496], ["Ga", 0.8333, 0.6667, 0.496], ["Ga", 0.8333, 0.1667, 0.496], ["N", 0.1667, 0.6667, 0.4821], ["N", 0.3333, 1.0, 0.4821], ["N", 0.1667, 0.1667, 0.4821], ["N", 0.3333, 0.5, 0.4821], ["N", 0.5, 0.8333, 0.4821], ["N", 0.5, 0.3333, 0.4821], ["N", 0.6667, 0.6667, 0.4821], ["N", 0.8333, 1.0, 0.4821], ["N", 0.6667, 0.1667, 0.4821], ["N", 0.8333, 0.5, 0.4821], ["N", 0.0, 0.8333, 0.4821], ["N", 1.0, 0.3333, 0.4821], ["Ga", 0.1667, 0.6667, 0.4397], ["Ga", 0.3333, 1.0, 0.4397], ["Ga", 0.1667, 0.1667, 0.4397], ["Ga", 0.3333, 0.5, 0.4397], ["Ga", 0.5, 0.8333, 0.4397], ["Ga", 0.5, 0.3333, 0.4397], ["Ga", 0.6667, 0.6667, 0.4397], ["Ga", 0.8333, 1.0, 0.4397], ["Ga", 0.6667, 0.1667, 0.4397], ["Ga", 0.8333, 0.5, 0.4397], ["Ga", 0.0, 0.8333, 0.4397], ["Ga", 1.0, 0.3333, 0.4397], ["N", 0.0, 0.5, 0.4258], ["N", 0.1667, 0.8333, 0.4258], ["N", 0.0, 0.0, 0.4258], ["N", 0.1667, 0.3333, 0.4258], ["N", 0.3333, 0.6667, 0.4258], ["N", 0.3333, 0.1667, 0.4258], ["N", 0.5, 0.5, 0.4258], ["N", 0.6667, 0.8333, 0.4258], ["N", 0.5, 0.0, 0.4258], ["N", 0.6667, 0.3333, 0.4258], ["N", 0.8333, 0.6667, 0.4258], ["N", 0.8333, 0.1667, 0.4258], ["Ga", 0.0, 0.5, 0.3833], ["Ga", 0.1667, 0.8333, 0.3833], ["Ga", 0.0, 0.0, 0.3833], ["Ga", 0.1667, 0.3333, 0.3833], ["Ga", 0.3333, 0.6667, 0.3833], ["Ga", 0.3333, 0.1667, 0.3833], ["Ga", 0.5, 0.5, 0.3833], ["Ga", 0.6667, 0.8333, 0.3833], ["Ga", 0.5, 0.0, 0.3833], ["Ga", 0.6667, 0.3333, 0.3833], ["Ga", 0.8333, 0.6667, 0.3833], ["Ga", 0.8333, 0.1667, 0.3833], ["N", 0.1667, 0.6667, 0.3694], ["N", 0.3333, 1.0, 0.3694], ["N", 0.1667, 0.1667, 0.3694], ["N", 0.3333, 0.5, 0.3694], ["N", 0.5, 0.8333, 0.3694], ["N", 0.5, 0.3333, 0.3694], ["N", 0.6667, 0.6667, 0.3694], ["N", 0.8333, 1.0, 0.3694], ["N", 0.6667, 0.1667, 0.3694], ["N", 0.8333, 0.5, 0.3694], ["N", 0.0, 0.8333, 0.3694], ["N", 1.0, 0.3333, 0.3694], ["H", 0.3333, 1.0, 0.3473], ["H", 0.1667, 0.1667, 0.3473], ["H", 0.3333, 0.5, 0.3473], ["H", 0.5, 0.8333, 0.3473], ["H", 0.6667, 0.6667, 0.3473], ["H", 0.6667, 0.1667, 0.3473], ["H", 0.8333, 0.5, 0.3473], ["H", 0.0, 0.8333, 0.3473], ["H", 1.0, 0.3333, 0.3473], ["Ga", 0.0027, 0.4975, 0.0007], ["Ga", 0.1627, 0.8306, 0.0018], ["Ga", 0.9994, 0.9996, 0.9986], ["Ga", 0.166, 0.3288, 0.9977], ["Ga", 0.332, 0.6603, 0.0004], ["Ga", 0.3347, 0.164, 0.0027], ["Ga", 0.4977, 0.4952, 0.001], ["Ga", 0.6671, 0.8299, 0.0016], ["Ga", 0.497, 0.9962, 0.0005], ["Ga", 0.6663, 0.33, 0.9964], ["Ga", 0.8332, 0.6658, 0.0002], ["Ga", 0.8281, 0.162, 0.9997], ["N", 0.168, 0.6652, 0.0144], ["N", 0.3313, 0.9963, 0.0149], ["N", 0.1671, 0.1645, 0.0139], ["N", 0.3313, 0.4951, 0.0142], ["N", 0.4993, 0.8286, 0.0139], ["N", 0.5024, 0.3316, 0.0141], ["N", 0.6649, 0.6627, 0.0138], ["N", 0.8315, 0.9981, 0.0141], ["N", 0.6651, 0.1651, 0.0139], ["N", 0.8332, 0.4979, 0.0126], ["N", 0.997, 0.8315, 0.0146], ["N", 0.998, 0.3273, 0.013], ["Ga", 0.167, 0.6665, 0.0566], ["Ga", 0.3333, 0.9996, 0.0569], ["Ga", 0.1663, 0.1667, 0.0561], ["Ga", 0.3326, 0.4989, 0.0563], ["Ga", 0.4998, 0.8328, 0.0564], ["Ga", 0.5013, 0.3333, 0.0563], ["Ga", 0.6666, 0.6661, 0.0565], ["Ga", 0.8337, 0.0005, 0.0563], ["Ga", 0.6669, 0.1673, 0.0559], ["Ga", 0.8327, 0.4992, 0.0555], ["Ga", 0.9995, 0.8336, 0.0565], ["Ga", 1.0, 0.332, 0.0558], ["N", 0.0, 0.5, 0.0702], ["N", 0.1667, 0.8333, 0.0702], ["N", 0.0, 0.0, 0.0702], ["N", 0.1667, 0.3333, 0.0702], ["N", 0.3333, 0.6667, 0.0702], ["N", 0.3333, 0.1667, 0.0702], ["N", 0.5, 0.5, 0.0702], ["N", 0.6667, 0.8333, 0.0702], ["N", 0.5, 0.0, 0.0702], ["N", 0.6667, 0.3333, 0.0702], ["N", 0.8333, 0.6667, 0.0702], ["N", 0.8333, 0.1667, 0.0702], ["Ga", 0.0, 0.5, 0.1127], ["Ga", 0.1667, 0.8333, 0.1127], ["Ga", 0.0, 0.0, 0.1127], ["Ga", 0.1667, 0.3333, 0.1127], ["Ga", 0.3333, 0.6667, 0.1127], ["Ga", 0.3333, 0.1667, 0.1127], ["Ga", 0.5, 0.5, 0.1127], ["Ga", 0.6667, 0.8333, 0.1127], ["Ga", 0.5, 0.0, 0.1127], ["Ga", 0.6667, 0.3333, 0.1127], ["Ga", 0.8333, 0.6667, 0.1127], ["Ga", 0.8333, 0.1667, 0.1127], ["N", 0.1667, 0.6667, 0.1266], ["N", 0.3333, 1.0, 0.1266], ["N", 0.1667, 0.1667, 0.1266], ["N", 0.3333, 0.5, 0.1266], ["N", 0.5, 0.8333, 0.1266], ["N", 0.5, 0.3333, 0.1266], ["N", 0.6667, 0.6667, 0.1266], ["N", 0.8333, 1.0, 0.1266], ["N", 0.6667, 0.1667, 0.1266], ["N", 0.8333, 0.5, 0.1266], ["N", 0.0, 0.8333, 0.1266], ["N", 1.0, 0.3333, 0.1266], ["Ga", 0.1667, 0.6667, 0.169], ["Ga", 0.3333, 1.0, 0.169], ["Ga", 0.1667, 0.1667, 0.169], ["Ga", 0.3333, 0.5, 0.169], ["Ga", 0.5, 0.8333, 0.169], ["Ga", 0.5, 0.3333, 0.169], ["Ga", 0.6667, 0.6667, 0.169], ["Ga", 0.8333, 1.0, 0.169], ["Ga", 0.6667, 0.1667, 0.169], ["Ga", 0.8333, 0.5, 0.169], ["Ga", 0.0, 0.8333, 0.169], ["Ga", 1.0, 0.3333, 0.169], ["N", 0.0, 0.5, 0.1829], ["N", 0.1667, 0.8333, 0.1829], ["N", 0.0, 0.0, 0.1829], ["N", 0.1667, 0.3333, 0.1829], ["N", 0.3333, 0.6667, 0.1829], ["N", 0.3333, 0.1667, 0.1829], ["N", 0.5, 0.5, 0.1829], ["N", 0.6667, 0.8333, 0.1829], ["N", 0.5, 0.0, 0.1829], ["N", 0.6667, 0.3333, 0.1829], ["N", 0.8333, 0.6667, 0.1829], ["N", 0.8333, 0.1667, 0.1829], ["Ga", 0.0, 0.5, 0.2254], ["Ga", 0.1667, 0.8333, 0.2254], ["Ga", 0.0, 0.0, 0.2254], ["Ga", 0.1667, 0.3333, 0.2254], ["Ga", 0.3333, 0.6667, 0.2254], ["Ga", 0.3333, 0.1667, 0.2254], ["Ga", 0.5, 0.5, 0.2254], ["Ga", 0.6667, 0.8333, 0.2254], ["Ga", 0.5, 0.0, 0.2254], ["Ga", 0.6667, 0.3333, 0.2254], ["Ga", 0.8333, 0.6667, 0.2254], ["Ga", 0.8333, 0.1667, 0.2254], ["N", 0.1667, 0.6667, 0.2393], ["N", 0.3333, 1.0, 0.2393], ["N", 0.1667, 0.1667, 0.2393], ["N", 0.3333, 0.5, 0.2393], ["N", 0.5, 0.8333, 0.2393], ["N", 0.5, 0.3333, 0.2393], ["N", 0.6667, 0.6667, 0.2393], ["N", 0.8333, 1.0, 0.2393], ["N", 0.6667, 0.1667, 0.2393], ["N", 0.8333, 0.5, 0.2393], ["N", 0.0, 0.8333, 0.2393], ["N", 1.0, 0.3333, 0.2393], ["H", 0.3333, 1.0, 0.2614], ["H", 0.1667, 0.1667, 0.2614], ["H", 0.3333, 0.5, 0.2614], ["H", 0.5, 0.8333, 0.2614], ["H", 0.6667, 0.6667, 0.2614], ["H", 0.6667, 0.1667, 0.2614], ["H", 0.8333, 0.5, 0.2614], ["H", 0.0, 0.8333, 0.2614], ["H", 1.0, 0.3333, 0.2614], ["O", 0.1971, 0.4224, 0.7964], ["O", 0.1807, 0.7245, 0.6957], ["O", 0.0308, 0.8657, 0.6982], ["O", 0.1583, 0.8306, 0.9614], ["Mg", 0.4981, 0.1651, 0.6711], ["O", 0.6132, 0.6168, 0.9067], ["O", 0.9885, 0.299, 0.6914], ["O", 0.0203, 0.5018, 0.9606], ["O", 0.4306, 0.1105, 0.7922], ["O", 0.1189, 0.4855, 0.7386], ["O", 0.6769, 0.1693, 0.6935], ["Mg", 0.0235, 0.567, 0.7191], ["Mg", 0.3857, 0.4958, 0.8155], ["O", 0.6809, 0.1324, 0.803], ["O", 0.852, 0.9934, 0.6916], ["Mg", 0.7325, 0.7447, 0.8182], ["O", 0.9577, 0.2322, 0.8388], ["Al", 0.5199, 0.9836, 0.887], ["Mg", 0.6018, 0.9179, 0.8269], ["Mg", 0.8267, 0.6661, 0.8873], ["N", 0.6578, 0.3207, 0.9552], ["O", 0.0049, 0.7267, 0.8657], ["N", 0.462, 0.2589, 0.855], ["Mg", 0.3406, 0.3988, 0.883], ["Mg", 0.3098, 0.807, 0.9446], ["Mg", 0.2913, 0.6356, 0.8827], ["O", 0.8375, 0.1636, 0.649], ["Al", 0.2887, 0.2364, 0.7178], ["Mg", 0.022, 0.0279, 0.7228], ["Mg", 0.4847, 0.6349, 0.9362], ["O", 0.2239, 0.0747, 0.7362], ["O", 0.2874, 0.5038, 0.6892], ["Al", 0.3389, 0.3256, 0.9463], ["Al", 0.6195, 0.228, 0.7839], ["O", 0.6541, 0.0441, 0.8615], ["O", 0.4881, 0.9886, 0.6497], ["Mg", 0.3287, 0.9099, 0.7922], ["Mg", 0.9919, 0.2849, 0.7344], ["Mg", 0.0532, 0.4268, 0.8209], ["O", 0.1315, 0.5393, 0.8566], ["Mg", 0.2172, 0.5915, 0.7745], ["Al", 0.4858, 0.6883, 0.6648], ["O", 0.7473, 0.9171, 0.7996], ["O", 0.3669, 0.839, 0.8734], ["O", 0.3311, 0.9855, 0.693], ["O", 0.4481, 0.3292, 0.6988], ["O", 0.874, 0.8781, 0.7458], ["Mg", 0.6652, 0.0025, 0.6714], ["N", 0.1969, 0.0147, 0.9], ["Mg", 0.7694, 0.2092, 0.8399], ["O", 0.2035, 0.8794, 0.8254], ["Mg", 0.9429, 0.9653, 0.7836], ["O", 0.8645, 0.711, 0.6483], ["O", 0.0229, 0.1565, 0.7571], ["Mg", 0.6502, 0.4659, 0.7132], ["Al", 0.3192, 0.8479, 0.667], ["Al", 0.5059, 0.1543, 0.9447], ["Mg", 0.3391, 0.3513, 0.6653], ["N", 0.9977, 0.489, 0.6534], ["Mg", 0.9705, 0.5258, 0.8798], ["Al", 0.825, 0.3232, 0.6703], ["O", 0.8509, 0.5354, 0.9132], ["O", 0.3071, 0.5195, 0.9122], ["Al", 0.0649, 0.1494, 0.8378], ["O", 0.4901, 0.4823, 0.96], ["Mg", 0.847, 0.3642, 0.9365], ["Mg", 0.5848, 0.4655, 0.7755], ["O", 0.9901, 0.003, 0.6483], ["O", 0.0083, 0.3797, 0.9132], ["Mg", 0.0175, 0.6877, 0.6649], ["Al", 0.8414, 0.8374, 0.9448], ["Al", 0.0377, 0.8436, 0.8357], ["O", 0.1795, 0.2559, 0.8646], ["Mg", 0.6677, 0.4991, 0.9362], ["Mg", 0.9888, 0.1672, 0.9401], ["O", 0.9221, 0.7847, 0.8059], ["O", 0.2779, 0.3546, 0.7421], ["Al", 0.8716, 0.7352, 0.7291], ["Al", 0.3714, 0.1655, 0.8887], ["Mg", 0.4016, 0.0971, 0.7472], ["Al", 0.6486, 0.9808, 0.9474], ["O", 0.6696, 0.8059, 0.8547], ["O", 0.386, 0.6506, 0.7485], ["Al", 0.835, 0.8343, 0.6688], ["Mg", 0.1716, 0.0143, 0.668], ["O", 0.4854, 0.1071, 0.9062], ["Mg", 0.0077, 0.6583, 0.9405], ["Al", 0.1909, 0.2689, 0.7784], ["Mg", 0.9453, 0.6511, 0.7803], ["Al", 0.4217, 0.2307, 0.8163], ["N", 0.9918, 0.9954, 0.9582], ["O", 0.6075, 0.9262, 0.9116], ["O", 0.6781, 0.3174, 0.65], ["O", 0.1701, 0.6863, 0.914], ["Mg", 0.7583, 0.9566, 0.8831], ["Mg", 0.0342, 0.2925, 0.8797], ["Al", 0.0287, 0.9987, 0.8908], ["O", 0.4026, 0.7847, 0.8058], ["Mg", 0.4372, 0.832, 0.7289], ["O", 0.818, 0.2407, 0.7512], ["Mg", 0.5434, 0.7611, 0.7769], ["O", 0.0744, 0.596, 0.799], ["Mg", 0.7596, 0.066, 0.7722], ["O", 0.617, 0.9167, 0.7486], ["O", 0.0005, 0.9735, 0.8522], ["Al", 0.1234, 0.4399, 0.6693], ["O", 0.1456, 0.3169, 0.647], ["O", 0.3458, 0.7065, 0.6484], ["O", 0.6751, 0.8332, 0.9587], ["O", 0.6908, 0.5733, 0.8537], ["O", 0.3708, 0.3272, 0.7946], ["N", 0.4927, 0.9892, 0.9594], ["O", 0.7549, 0.5819, 0.7507], ["O", 0.827, 0.6785, 0.9592], ["O", 0.414, 0.5577, 0.8571], ["Mg", 0.1686, 0.9996, 0.9441], ["Al", 0.1835, 0.8678, 0.7194], ["Mg", 0.2204, 0.7128, 0.8311], ["O", 0.6264, 0.3628, 0.8079], ["O", 0.4781, 0.5361, 0.6485], ["O", 0.3269, 0.6497, 0.9597], ["Mg", 0.1911, 0.8365, 0.8858], ["N", 0.1775, 0.3307, 0.9564], ["O", 0.3942, 0.3067, 0.912], ["O", 0.8009, 0.3853, 0.8557], ["O", 0.6703, 0.8229, 0.6492], ["O", 0.8071, 0.1392, 0.9577], ["Al", 0.9861, 0.1508, 0.6697], ["O", 0.5273, 0.8111, 0.6937], ["Al", 0.7202, 0.269, 0.7258], ["O", 0.8249, 0.4326, 0.7048], ["O", 0.0251, 0.7233, 0.7411], ["Al", 0.1644, 0.485, 0.938], ["O", 0.1137, 0.1224, 0.8042], ["O", 0.3128, 0.8888, 0.7486], ["Al", 0.6507, 0.3966, 0.8471], ["O", 0.1479, 0.171, 0.6919], ["O", 0.746, 0.7079, 0.7002], ["O", 0.9468, 0.102, 0.8985], ["Mg", 0.7084, 0.8579, 0.7201], ["Al", 0.5859, 0.6388, 0.8694], ["O", 0.338, 0.1776, 0.6482], ["O", 0.565, 0.6142, 0.7962], ["O", 0.1802, 0.8496, 0.646], ["N", 0.5872, 0.2792, 0.7476], ["O", 0.3471, 0.1675, 0.9604], ["Al", 0.2821, 0.5054, 0.7271], ["O", 0.8779, 0.8444, 0.9068]]}, "definitions": "The barrier for holes is the channel's valence edge less the insulator's, and that for electrons is the insulator's conduction edge less the channel's. By our own rule, the glass's valence edge passes over one filled level for every 20 anions, which in oxides usually puts it 0.2 to 0.7 eV under the highest, and with nitrogen can put it further. Its conduction edge passes over up to as many empty levels that are spread over fewer than ten atoms.", "run_times": ["r²SCAN and HSE06 on the channel's crystal (4 atoms): 11 s on 16 vCPUs (Intel Xeon).", "melt, quench and vibrations of the glass with PET-MAD, 6 runs (129 atoms): 2,549 to 3,671 s each on 4 vCPUs (AMD EPYC).", "r²SCAN relaxation of the glass in the DFT code, 6 runs (129 atoms): 149 to 691 s each on 16 vCPUs (Intel Xeon).", "levels of the glass in the DFT code, once with HSE06 and twice with dielectric-dependent PBE0, 6 runs (129 atoms): 318 to 436 s each on 16 vCPUs (Intel Xeon).", "melt and quench of the insulator on the channel with PET-MAD, 10 runs (316 atoms): 1,097 to 2,435 s each on 16 vCPUs (AMD EPYC, Intel Xeon).", "r²SCAN relaxation of the stack in the DFT code, 10 runs (406 atoms): 398 to 680 s each on 16 vCPUs (Intel Xeon)."]}